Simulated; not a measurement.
{"title": "Selective deposition: binding and first reactions of Ru(C₆H₆)(chd) [(benzene)(1,3-cyclohexadiene)ruthenium] on AlN(0001), with NH₂ on three in four of the top Al atoms and NH₃ on the rest", "notation": "A star marks what is bound to the surface. ·H marks a molecule or ligand that has taken up a hydrogen. C₆H₆ is benzene and chd is 1,3-cyclohexadiene.", "series": [{"series": "Selective deposition: Ru(C₆H₆)(chd) [(benzene)(1,3-cyclohexadiene)ruthenium] on each surface", "what_changes": "the surface"}, {"series": "Selective deposition: each precursor on AlN(0001), with NH₂ on three in four of the top Al atoms and NH₃ on the rest", "what_changes": "the precursor"}], "method": {"slab": "The slab was cut from the bulk crystal, with 4 bilayers, and H on three in four of the back's N atoms, which fills its bands. The lowest 2 bilayers and those H are held. The best arrangements from annealing with the learned potential PET-MAD-S were at most 0.01 eV lower in DFT. For this record DFT relaxed all but the 57 held atoms of the slab's 144 (Al₄₈N₆₀H₃₆), in a periodic cell of 10.75 by 10.75 Å at 120° (1.00 nm²) that is 32.5 Å high.", "dft": "Plane-wave PAW DFT, with a cutoff of 510 eV (around which the plane waves fade out), the Γ point alone, Gaussian smearing of 0.01 eV and a dipole correction. Each gas is one molecule in a box, at the same cutoff. Structures were converged on r²SCAN+rVV10's own forces, to 0.03 eV/Å unless a doubt says otherwise, by our optimiser, in which a learned potential only chooses the next point. Each energy is then a single point with a search for lower electronic states, magnetic ones included. The values in HSE06-D3(BJ), optB88-vdW, rev-vdW-DF2 and ωB97M-V are such single points on r²SCAN+rVV10's structures, and not those methods' own minima or saddles. ωB97M-V was run only where r²SCAN+rVV10 gives the slab a gap of over 1.2 eV in all the states concerned.", "search_for_poses": "Poses of the whole molecule were proposed by the learned potential PET-MAD-S 1.6.0 and another learned potential, from 240 starts and by brief heating. DFT relaxed 7 of the lowest. The bound state is the lowest that stayed whole, of those and of the reactions' own starts, and a lower one may exist.", "search_for_reactions": "The sorts of reaction were chosen by rule, from the molecule's groups and the face's sites. Each was searched with the potential PET-MAD (PET-MAD-S 1.6, learned from r²SCAN without spin), with D3(BJ) added, from many docked starts at a few sites of each kind and from the lowest poses, by climbing from half-made bonds and by driving them. A second search with a learned potential proposed further paths. DFT followed the likeliest paths of the likeliest sorts, going by their tops and by how firmly their products are held. A product is its own path's, and a lower one may lie at another site. A saddle has a negative curvature in DFT, and was followed down on both sides. No barrier was searched for between the gas, the bound state and a path's own start. A lower path, or another reaction altogether, may exist.", "warnings": "The optimiser's points go through the program's interface for dynamics, which can warn of a trajectory's energy whenever the search jumps to an unrelated structure. A real change of electronic state at a given structure shows against its single point, and is then listed as a doubt.", "states": "All of these are r²SCAN+rVV10's, unless a key names another method. An atom's number is its place in the cell, and a bonded neighbour is any atom within about 1.3 times the sum of the covalent radii, which at a saddle can be a mere contact. Energies count from the surface before the step, with any arriving gas far away. An imaginary wavenumber is from DFT's curvature along a direction that the optimiser's model gave, so its size is a lower limit. Atoms' moments are Hirshfeld's. A slab's gap and edges are those of the whole thin slab at its k-points, surface states and underside included, so they aren't the material's own. Where a molecule has no bound empty level, its LUMO is a state of its box. The dipole is the whole cell's, and is positive where its positive end is on top. Lists of vibrations hold the other atoms still, and so can give a smaller imaginary one. Positions are those of the molecule and the atoms that hold it, with the vacuum along +z."}, "known_errors": ["This method's transition states missed our check against measurements: r²SCAN+rVV10 put 18 of 19, mostly of small molecules on silicon and metals, lower against the gas than experiments do, and was off by 0.38 eV on average (76% of their mean size, or 3.7 decades in a rate at 250 °C), and rev-vdW-DF2 by 0.30 eV (59%). A second check judged r²SCAN+rVV10's mean errors by pass marks that we fixed beforehand. Its measurements are mostly of small molecules, and its desorptions mostly of weakly bound ones, near 200 K. The 55 free-energy barriers to desorption from metals were 22% off, mostly too high, which passes, but is no better than guessing one value for all (rev-vdW-DF2 was 30% off, mostly too low, and misses). Without Au and Ag r²SCAN+rVV10's error is 32%, which would miss. The 31 on bare oxides and graphite were 18% off, which passes (rev-vdW-DF2 was 29% off, and misses). The 20 prefactors of desorption were 1.5 decades off, mostly too high, which only just passes, but is no better than guessing one value for all. The 16 free-energy barriers to a first reaction on metals were 26% off, mostly too low, which misses (rev-vdW-DF2 was 26% off, mostly too low, and misses). The 14 free-energy barriers to a layer's decomposition on metals were 51% off, mostly too high, which misses, and is no better than guessing one value for all (rev-vdW-DF2 was 50% off, and misses). The worst was four times too high, in a perfect layer that left its fragments no free site, and 3 more layers gave no value. The 10 chances that a precursor reacts at a collision were 4.2 decades off, too high in 8, which misses, and is no better than guessing one value for all (rev-vdW-DF2 was 4.0 decades off, too high in 8, and misses). About half of those references are our estimates from the dose that saturates a face, whereas the calculation is for its best site. The 12 chances that H₂ or CH₄ reacts at a collision with a metal were 1.6 decades off, too high in 12, which passes (rev-vdW-DF2 was 1.0 decades off, too high in 10, and passes). The 43 full layers' densities were 27% off, which misses. On metals the outcome was right for 42 of 43 molecules that react on heating, and 18 of 27 that leave whole, which misses. Another 5 of its slowest cases hadn't ended. No rate was checked for a precursor of Mo, Ru or Hf, on a native oxide, or for any precursor on a layer.", "In r²SCAN+rVV10, 39 bound states moved by 0.02 eV on average (1% of the binding), and by 0.2 eV at most. The tops of 34 fastest reactions moved by 0.11 eV (11% of the barrier): four were lower by 0.1 to 0.5 eV, and three were higher, the worst by 0.8 and 1.2 eV. Once a slower reaction's top fell by 0.5 eV, which made it the fastest. Both searches share their potentials and their rules for sites, so they can miss the same path.", "Outside the rates, energies are electronic ones, extrapolated to no smearing, with no zero-point, thermal or entropy terms and no spin–orbit coupling. They hold for this slab and coverage, and the slab's size wasn't varied for this case.", "The face is one ideal slab, without steps, defects or impurities other than any that its description names, and it carries one such molecule in each cell.", "These are calculated steps on ideal slabs, and no forecast of whether or where a film grows, even where the methods agree. A rule that we built on such steps called 22 of 50 published cases of selective deposition rightly (44%), where always saying “no selectivity” gets 25."], "doubts": ["Some of these results are doubtful; see the notes after them."], "binding": {"value": {"quantity": "adsorption energy, which is negative where it binds. With its sign turned it's the barrier to desorption, if none lies in the way of adsorption", "eV": {"r²SCAN+rVV10": -0.62, "HSE06-D3(BJ)": -0.67, "optB88-vdW": -0.75, "rev-vdW-DF2": -0.53, "ωB97M-V": -0.74}, "agreement": "The slab's 5 methods with dispersion agree on the sign, and span 0.22 eV, or 35% of r²SCAN+rVV10's value."}, "relaxed_poses_above_the_lowest_in_r²SCAN+rVV10_eV": "0.00, 0.05, 0.05, 0.07, 0.07, 0.11, 1.77. These are the relaxations' own energies, before any search for a lower magnetic state.", "held_by": "no bond or hydrogen bond, going by distances", "shortest_distances_Å": {"its H to the face's H": 2.1}, "states": {"the surface alone": {"bonded_neighbours_Å": {"H118": "N116 1.01", "H120": "N119 1.01"}, "bader_charges_e": {"H118": 0.34, "H120": 0.36}, "gap_eV": {"r²SCAN+rVV10": 2.88, "HSE06-D3(BJ)": 3.47}, "band_edges_from_the_vacuum_eV": {"r²SCAN+rVV10": {"highest_filled": -5.23, "lowest_empty": -2.35}, "HSE06-D3(BJ)": {"highest_filled": -5.87, "lowest_empty": -2.41}}, "dipole_e_Å": -0.86}, "the free molecule": {"bonded_neighbours_Å": {"Ru145": "10 C at 2.13 to 2.24", "H168": "C160 1.09"}, "bader_charges_e": {"Ru145": 0.68, "H168": -0.02}, "homo_lumo_gap_eV": {"r²SCAN+rVV10": 3.65, "HSE06-D3(BJ)": 4.42}}, "the bound molecule": {"bonded_neighbours_Å": {"H118": "N116 1.01", "H120": "N119 1.01", "Ru145": "10 C at 2.13 to 2.25", "H168": "C160 1.09"}, "bader_charges_e": {"H118": 0.35, "H120": 0.36, "Ru145": 0.68, "H168": -0.04, "sum over the atoms from the gas": -0.01}, "gap_eV": {"r²SCAN+rVV10": 2.02, "HSE06-D3(BJ)": 2.38}, "dipole_e_Å": -0.95}}, "vibrations": {"method": "r²SCAN+rVV10, harmonic, with imaginary wavenumbers written as negative", "moving_atoms": "C12H14Ru", "zero_point_energy_less_the_reactants_eV": 0.01, "wavenumbers_per_cm": [3192, 3182, 3170, 3164, 3153, 3152, 3143, 3138, 3116, 3095, 3046, 3024, 2966, 2934, 1525, 1513, 1492, 1475, 1465, 1460, 1444, 1441, 1415, 1401, 1354, 1339, 1328, 1268, 1257, 1193, 1171, 1158, 1152, 1148, 1117, 1076, 1041, 1027, 1022, 1017, 1015, 1005, 987, 967, 936, 934, 918, 903, 894, 874, 867, 857, 849, 830, 811, 798, 655, 636, 623, 619, 586, 527, 466, 435, 429, 405, 389, 374, 352, 311, 237, 148, 110, 105, 55, 49, 41, 38, 20, 18, 14]}, "positions_Å": "N116 1.67 3.13 16.93; H118 1.75 4.01 17.42; N119 1.89 6.32 16.94; H120 1.06 6.39 17.50; Ru145 -0.76 4.42 21.30; C146 -2.71 4.69 20.20; C147 -2.03 5.92 20.30; C148 -1.63 6.44 21.57; C149 -1.89 5.68 22.73; C150 -2.54 4.42 22.64; C151 -2.92 3.91 21.37; H152 -2.99 4.29 19.24; H153 -1.78 6.47 19.40; H154 -1.11 7.38 21.63; H155 -1.55 6.04 23.69; H156 -2.69 3.83 23.53; H157 -3.39 2.94 21.30; C158 2.16 4.54 22.26; C159 2.22 5.00 20.80; C160 1.00 4.51 20.06; C161 0.55 3.15 20.21; C162 0.50 2.72 21.57; C163 0.90 3.73 22.51; H164 3.05 3.94 22.52; H165 2.17 5.40 22.94; H166 2.26 6.09 20.74; H167 3.14 4.63 20.31; H168 0.86 4.95 19.07; H169 0.18 2.53 19.40; H170 0.09 1.76 21.85; H171 0.69 3.51 23.55"}, "reactions": [{"sort": "loss of its chd to the gas", "equation": "Ru(C₆H₆)(chd) → Ru(C₆H₆)* + chd", "reacting_bonds": {"where_the_path's_search_began": "at an NH₂ bonded to one Al", "bonds_to_form": ["Ru145–N133"], "bonds_to_break": ["Ru145–C160", "Ru145–C161", "Ru145–C162", "Ru145–C163"]}, "outcome": "Two saddles were found on the path.", "doubts": ["Some of these results are doubtful; see the notes after them."], "values": [{"quantity": "barrier, from the bound molecule to the highest saddle", "eV": {"r²SCAN+rVV10": 2.64, "HSE06-D3(BJ)": 2.61, "optB88-vdW": 2.62, "rev-vdW-DF2": 2.82}, "agreement": "The slab's 4 methods with dispersion span 0.21 eV, or 8% of r²SCAN+rVV10's value."}, {"quantity": "energy of the highest saddle, from the reactants apart", "eV": {"r²SCAN+rVV10": 2.02, "HSE06-D3(BJ)": 1.94, "optB88-vdW": 1.87, "rev-vdW-DF2": 2.28}, "agreement": "The slab's 4 methods with dispersion agree on the sign, and span 0.41 eV, or 20% of r²SCAN+rVV10's value."}, {"quantity": "reaction energy with all the products on the surface, from the reactants apart", "eV": {"r²SCAN+rVV10": 1.58, "HSE06-D3(BJ)": 1.44, "optB88-vdW": 1.42, "rev-vdW-DF2": 1.88}, "agreement": "The slab's 4 methods with dispersion agree on the sign, and span 0.46 eV, or 29% of r²SCAN+rVV10's value."}, {"quantity": "reaction energy with the by-product in the gas, from the reactants apart", "eV": {"r²SCAN+rVV10": 2.25, "HSE06-D3(BJ)": 2.13, "optB88-vdW": 2.22, "rev-vdW-DF2": 2.46}, "agreement": "The slab's 4 methods with dispersion agree on the sign, and span 0.33 eV, or 15% of r²SCAN+rVV10's value."}, {"quantity": "desorption energy of the by-product, which includes the surface's relaxation afterwards, with no barrier searched for", "eV": {"r²SCAN+rVV10": 0.67, "HSE06-D3(BJ)": 0.69, "optB88-vdW": 0.8, "rev-vdW-DF2": 0.59}, "agreement": "The slab's 4 methods with dispersion agree on the sign, and span 0.21 eV, or 31% of r²SCAN+rVV10's value."}], "notes": ["Where two minima follow each other on the path, the saddle between them wasn't located. They can differ in conformation or in bonding."], "states": [{"state": "the path's start", "is": "a minimum", "energy_eV": -0.58, "lengths_Å": {"Ru145–N133": 4.39, "Ru145–C160": 2.16, "Ru145–C161": 2.13, "Ru145–C162": 2.13, "Ru145–C163": 2.16}, "bonded_neighbours_Å": {"N133": "H135 1.01, H134 1.01, Al93 1.85", "Ru145": "10 C at 2.13 to 2.26", "C160": "H168 1.09, C161 1.43, C159 1.52, Ru145 2.16", "C161": "H169 1.08, C162 1.42, C160 1.43, Ru145 2.13", "C162": "H170 1.09, C161 1.42, C163 1.43, Ru145 2.13", "C163": "H171 1.09, C162 1.43, C158 1.52, Ru145 2.16"}, "bader_charges_e": {"N133": -1.52, "Ru145": 0.67, "C160": -0.11, "C161": -0.12, "C162": -0.13, "C163": -0.12, "sum over the atoms from the gas": -0.01}, "gap_eV": {"r²SCAN+rVV10": 2.21, "HSE06-D3(BJ)": 2.59}, "dipole_e_Å": -0.83}, {"state": "saddle 1", "is": "a saddle", "energy_eV": 1.41, "lengths_Å": {"Ru145–N133": 3.76, "Ru145–C160": 3.39, "Ru145–C161": 2.84, "Ru145–C162": 2.14, "Ru145–C163": 2.14}, "angles_deg": {"C160–Ru145–N133": 121, "C161–Ru145–N133": 103, "C162–Ru145–N133": 75, "C163–Ru145–N133": 76}, "imaginary_wavenumber_per_cm": 185, "bonded_neighbours_Å": {"N133": "H135 1.01, H134 1.01, Al93 1.85", "Ru145": "8 C at 2.14 to 2.27", "C160": "H168 1.09, C161 1.35, C159 1.50", "C161": "H169 1.09, C160 1.35, C162 1.46", "C162": "H170 1.08, C163 1.44, C161 1.46, Ru145 2.14", "C163": "H171 1.09, C162 1.44, C158 1.52, Ru145 2.14"}, "bader_charges_e": {"N133": -1.52, "Ru145": 0.65, "C160": -0.06, "C161": -0.05, "C162": -0.2, "C163": -0.18}, "gap_eV": {"r²SCAN+rVV10": 1.08, "HSE06-D3(BJ)": 2.05}, "dipole_e_Å": -0.8}, {"state": "intermediate 1", "is": "a minimum", "energy_eV": 0.76, "lengths_Å": {"Ru145–N133": 2.9, "Ru145–C160": 3.79, "Ru145–C161": 3.15, "Ru145–C162": 2.12, "Ru145–C163": 2.08}}, {"state": "intermediate 2", "is": "a minimum", "energy_eV": 0.6, "lengths_Å": {"Ru145–N133": 2.68, "Ru145–C160": 3.82, "Ru145–C161": 3.16, "Ru145–C162": 2.13, "Ru145–C163": 2.09}}, {"state": "saddle 2", "is": "a saddle", "energy_eV": 2.02, "lengths_Å": {"Ru145–N133": 2.36, "Ru145–C160": 5.03, "Ru145–C161": 4.56, "Ru145–C162": 3.4, "Ru145–C163": 2.83}, "angles_deg": {"C160–Ru145–N133": 111, "C161–Ru145–N133": 100, "C162–Ru145–N133": 87, "C163–Ru145–N133": 88}, "imaginary_wavenumber_per_cm": 67, "bonded_neighbours_Å": {"N133": "H135 1.02, H134 1.03, Al93 1.92, Ru145 2.36", "Ru145": "C149 2.19, C148 2.19, C150 2.24, C147 2.25, C146 2.32, C151 2.33, N133 2.36", "C160": "H168 1.08, C161 1.35, C159 1.50", "C161": "H169 1.09, C160 1.35, C162 1.44", "C162": "H170 1.09, C163 1.36, C161 1.44", "C163": "H171 1.09, C162 1.36, C158 1.50"}, "bader_charges_e": {"N133": -1.53, "Ru145": 0.46, "C160": -0.05, "C161": -0.03, "C162": -0.04, "C163": -0.09}, "moments_muB": {"cell": 2.0, "Ru145": 1.56, "C160": 0.13, "C162": 0.12}, "gap_eV": {"r²SCAN+rVV10": 0.19, "HSE06-D3(BJ)": 0.48}, "dipole_e_Å": -1.29}, {"state": "the path's end", "is": "a minimum", "energy_eV": 1.58, "lengths_Å": {"Ru145–N133": 2.22, "Ru145–C160": 4.84, "Ru145–C161": 4.56, "Ru145–C162": 5.32, "Ru145–C163": 4.79}, "bonded_neighbours_Å": {"N133": "H135 1.02, H134 1.04, Al93 1.90, Ru145 2.22", "Ru145": "C150 2.19, C149 2.21, C151 2.21, C148 2.27, C146 2.27, C147 2.30, N133 2.22", "C160": "H168 1.09, C161 1.34, C159 1.50", "C161": "H169 1.09, C160 1.34, C162 1.46", "C162": "H170 1.09, C163 1.34, C161 1.46", "C163": "H171 1.09, C162 1.34, C158 1.50"}, "bader_charges_e": {"N133": -1.54, "Ru145": 0.38, "C160": -0.04, "C161": -0.05, "C162": -0.04, "C163": -0.05}, "moments_muB": {"cell": 2.0, "Ru145": 1.63}, "gap_eV": {"r²SCAN+rVV10": 0.8, "HSE06-D3(BJ)": 1.06}, "dipole_e_Å": -1.21}, {"state": "the surface after the step", "is": "a minimum", "lengths_Å": {"Ru145–N133": 2.21}, "bonded_neighbours_Å": {"N133": "H135 1.02, H134 1.04, Al93 1.89, Ru145 2.21", "Ru145": "C150 2.19, C151 2.20, C149 2.21, C146 2.27, C148 2.27, C147 2.30, N133 2.21"}, "bader_charges_e": {"N133": -1.54, "Ru145": 0.38}, "moments_muB": {"cell": 2.0, "Ru145": 1.62}, "gap_eV": {"r²SCAN+rVV10": 0.68, "HSE06-D3(BJ)": 0.94}, "band_edges_from_the_vacuum_eV": {"r²SCAN+rVV10": {"highest_filled": -3.8, "lowest_empty": -3.12}, "HSE06-D3(BJ)": {"highest_filled": -4.14, "lowest_empty": -3.2}}, "dipole_e_Å": -1.28}, {"state": "the leaving gas", "is": "a molecule of C₆H₈", "bonded_neighbours_Å": {"C160": "H168 1.08, C161 1.34, C159 1.50", "C161": "H169 1.08, C160 1.34, C162 1.46", "C162": "H170 1.08, C163 1.34, C161 1.46", "C163": "H171 1.08, C162 1.34, C158 1.50"}, "bader_charges_e": {"C160": -0.04, "C161": -0.03, "C162": -0.03, "C163": -0.04}, "homo_lumo_gap_eV": {"r²SCAN+rVV10": 3.75, "HSE06-D3(BJ)": 4.6}}], "vibrations_at_its_top": {"method": "r²SCAN+rVV10, harmonic, with imaginary wavenumbers written as negative", "moving_atoms": "C12H16NRu", "zero_point_energy_less_the_reactants_eV": -0.07, "wavenumbers_per_cm": [3406, 3177, 3169, 3163, 3159, 3156, 3155, 3146, 3143, 3133, 3131, 3117, 3052, 3048, 2948, 2914, 1640, 1616, 1524, 1515, 1512, 1465, 1458, 1457, 1452, 1432, 1391, 1385, 1349, 1347, 1343, 1262, 1187, 1177, 1155, 1153, 1150, 1148, 1075, 1048, 1025, 1018, 1010, 1008, 1003, 983, 978, 966, 933, 928, 907, 905, 899, 890, 856, 846, 837, 774, 755, 739, 643, 636, 614, 607, 576, 567, 510, 498, 482, 419, 401, 338, 332, 318, 301, 236, 228, 204, 148, 124, 86, 78, 75, 62, 56, 46, 33, 27, 14, -92]}, "positions_Å": {"saddle 2": "Al93 7.16 0.01 15.10; N133 7.25 -0.05 17.01; H134 7.35 -1.07 17.12; H135 8.18 0.31 17.23; Ru145 6.69 0.17 19.30; C146 5.43 2.04 19.86; C147 6.66 2.03 20.56; C148 7.01 0.91 21.34; C149 6.15 -0.22 21.39; C150 4.95 -0.23 20.64; C151 4.57 0.92 19.91; H152 5.15 2.91 19.28; H153 7.31 2.89 20.51; H154 7.96 0.89 21.87; H155 6.43 -1.09 21.97; H156 4.29 -1.10 20.67; H157 3.63 0.92 19.37; C158 8.68 -2.60 20.93; C159 9.14 -2.16 22.32; C160 10.44 -1.40 22.26; C161 10.76 -0.68 21.17; C162 9.91 -0.66 20.00; C163 8.87 -1.53 19.89; H164 9.27 -3.47 20.62; H165 7.64 -2.93 20.96; H166 8.39 -1.51 22.78; H167 9.23 -3.03 22.97; H168 11.07 -1.38 23.14; H169 11.66 -0.08 21.16; H170 10.11 0.06 19.22; H171 8.31 -1.64 18.96", "the surface after the step": "Al93 7.16 0.00 15.06; N133 7.33 -0.08 16.94; H134 7.43 -1.10 17.04; H135 8.27 0.28 17.11; Ru145 6.69 0.12 19.04; C146 6.23 2.12 20.01; C147 7.64 1.95 20.08; C148 8.18 0.76 20.63; C149 7.31 -0.24 21.13; C150 5.91 -0.07 21.08; C151 5.37 1.11 20.49; H152 5.83 3.02 19.56; H153 8.29 2.71 19.68; H154 9.25 0.62 20.66; H155 7.73 -1.15 21.55; H156 5.25 -0.84 21.46; H157 4.29 1.24 20.44"}, "notes_on_the_results": {"doubts": ["A lower electronic state turned up at intermediate 2, and was relaxed there. The path itself was followed in a higher one.", "The total spin changes between intermediate 2 and saddle 2. The crossing between the spin states wasn't calculated, and may lie higher or slow the step."]}}, {"sort": "addition of the face's N–H to its chd ligand and its Ru", "equation": "N–H* + Ru(C₆H₆)(chd) → N–Ru(C₆H₆)(chd·H)*", "reacting_bonds": {"where_the_path's_search_began": "at an NH₂ bonded to one Al, with the proton of a neighbour, an NH₃ bonded to one Al", "bonds_to_form": ["H123–C160", "Ru145–N133"], "bonds_to_break": ["N122–H123"], "pairs_that_the_search_drew_together": ["H135–N122"], "bonds_free_to_break_or_stay": ["Ru145–C160", "N133–H135"]}, "outcome": "Two saddles were found on the path. Another proposed path has a saddle 0.18 eV lower in r²SCAN+rVV10, but was passed over, as its product was poorer or its other stages higher or not found. The product has a lower form, which a learned potential found and DFT relaxed, and the way to it wasn't calculated. The reaction energy is that form's.", "values": [{"quantity": "barrier, from the bound molecule to the highest saddle", "eV": {"r²SCAN+rVV10": 2.37, "HSE06-D3(BJ)": 2.47, "optB88-vdW": 2.32, "rev-vdW-DF2": 2.42, "ωB97M-V": 2.68}, "agreement": "The slab's 5 methods with dispersion span 0.36 eV, or 15% of r²SCAN+rVV10's value."}, {"quantity": "energy of the highest saddle, from the reactants apart", "eV": {"r²SCAN+rVV10": 1.75, "HSE06-D3(BJ)": 1.8, "optB88-vdW": 1.57, "rev-vdW-DF2": 1.89, "ωB97M-V": 1.94}, "agreement": "The slab's 5 methods with dispersion agree on the sign, and span 0.37 eV, or 21% of r²SCAN+rVV10's value."}, {"quantity": "reaction energy with all the products on the surface, from the reactants apart", "eV": {"r²SCAN+rVV10": 0.63, "HSE06-D3(BJ)": 0.68, "optB88-vdW": 0.44, "rev-vdW-DF2": 0.86, "ωB97M-V": 0.66}, "agreement": "The slab's 5 methods with dispersion agree on the sign, and span 0.42 eV, or 67% of r²SCAN+rVV10's value."}], "notes": ["Where two minima follow each other on the path, the saddle between them wasn't located. They can differ in conformation or in bonding."], "states": [{"state": "saddle 2", "is": "a saddle", "energy_eV": 1.75, "lengths_Å": {"H123–C160": 1.45, "Ru145–N133": 2.24, "N122–H123": 1.46, "H135–N122": 2.32, "Ru145–C160": 2.27, "N133–H135": 1.02}, "angles_deg": {"N122–H123–C160": 144, "Ru145–C160–H123": 65, "C160–Ru145–N133": 109, "H135–N133–Ru145": 87}, "imaginary_wavenumber_per_cm": 1151, "bonded_neighbours_Å": {"N122": "H125 1.02, H124 1.02, Al90 1.91", "H123": "none", "N133": "H135 1.02, H134 1.04, Al93 1.95, Ru145 2.24", "H135": "N133 1.02", "Ru145": "C161 2.05, C162 2.11, C163 2.11, C147 2.23, C148 2.24, C160 2.27, N133 2.24", "C160": "H168 1.09, C161 1.46, C159 1.53, Ru145 2.27"}, "bader_charges_e": {"N122": -1.44, "H123": 0.27, "N133": -1.5, "H135": 0.37, "Ru145": 0.73, "C160": -0.18, "sum over the atoms from the gas": 0.23}, "gap_eV": {"r²SCAN+rVV10": 1.94, "HSE06-D3(BJ)": 2.48}, "dipole_e_Å": -0.85, "other_bonds_since_the_reactants": "Ru145–C146, Ru145–C149, Ru145–C150 and Ru145–C151 parted"}, {"state": "the settled product", "bonded_neighbours_Å": {"N122": "H124 1.02, H125 1.02, Al90 1.97, Ru145 2.21", "H123": "C160 1.09", "N133": "H134 1.03, H135 1.03, Al93 1.90, Ru145 2.20", "H135": "N133 1.03", "Ru145": "C162 2.08, C163 2.13, C161 2.21, C147 2.31, C148 2.39, N133 2.20, N122 2.21", "C160": "H123 1.09, H168 1.10, C161 1.51, C159 1.53"}, "bader_charges_e": {"N122": -1.4, "H123": -0.04, "N133": -1.49, "H135": 0.39, "Ru145": 0.83, "C160": 0.06}, "gap_eV": {"r²SCAN+rVV10": 1.65, "HSE06-D3(BJ)": 2.42}, "dipole_e_Å": -0.89}], "notes_on_the_results": {"doubts": ["A neighbouring proton served, and at the path's end its group hasn't got the reacting group's own in return."]}}, {"sort": "addition of the face's N–H to its C₆H₆ ligand and its Ru", "equation": "N–H* + Ru(C₆H₆)(chd) → N–Ru(chd)(C₆H₆·H)*", "reacting_bonds": {"where_the_path's_search_began": "at an NH₂ bonded to one Al, with that group's own hydrogen", "bonds_to_form": ["H134–C146", "Ru145–N133"], "bonds_to_break": ["N133–H134"], "bonds_free_to_break_or_stay": ["Ru145–C146"]}, "outcome": "Two saddles were found on the path. Another proposed path has a saddle 0.25 eV lower in r²SCAN+rVV10, but was passed over, as its product was poorer or its other stages higher or not found.", "doubts": ["Some of these results are doubtful; see the notes after them."], "values": [{"quantity": "barrier, from the bound molecule to the highest saddle", "eV": {"r²SCAN+rVV10": 3.48, "HSE06-D3(BJ)": 3.57, "optB88-vdW": 3.37, "rev-vdW-DF2": 3.42, "ωB97M-V": 3.86}, "agreement": "The slab's 5 methods with dispersion span 0.49 eV, or 14% of r²SCAN+rVV10's value."}, {"quantity": "energy of the highest saddle, from the reactants apart", "eV": {"r²SCAN+rVV10": 2.85, "HSE06-D3(BJ)": 2.9, "optB88-vdW": 2.62, "rev-vdW-DF2": 2.89, "ωB97M-V": 3.12}, "agreement": "The slab's 5 methods with dispersion agree on the sign, and span 0.50 eV, or 18% of r²SCAN+rVV10's value."}, {"quantity": "reaction energy with all the products on the surface, from the reactants apart", "eV": {"r²SCAN+rVV10": 1.97, "HSE06-D3(BJ)": 2.06, "optB88-vdW": 1.69, "rev-vdW-DF2": 2.04, "ωB97M-V": 2.2}, "agreement": "The slab's 5 methods with dispersion agree on the sign, and span 0.51 eV, or 26% of r²SCAN+rVV10's value."}], "notes": ["Where two minima follow each other on the path, the saddle between them wasn't located. They can differ in conformation or in bonding."], "states": [{"state": "saddle 2", "is": "a saddle", "energy_eV": 2.85, "lengths_Å": {"H134–C146": 1.37, "Ru145–N133": 2.31, "N133–H134": 1.69, "Ru145–C146": 2.25}, "angles_deg": {"N133–H134–C146": 169, "Ru145–C146–H134": 52, "H134–N133–Ru145": 49, "C146–Ru145–N133": 84}, "imaginary_wavenumber_per_cm": 861, "bonded_neighbours_Å": {"N133": "H135 1.02, Al93 1.90, Ru145 2.31", "H134": "C146 1.37, Ru145 1.77", "Ru145": "H134 1.77, C163 2.11, C162 2.12, C147 2.13, C161 2.15, C160 2.15, C146 2.25, N133 2.31", "C146": "H152 1.09, H134 1.37, C151 1.46, C147 1.47, Ru145 2.25"}, "bader_charges_e": {"N133": -1.59, "H134": 0.16, "Ru145": 0.75, "C146": -0.15, "sum over the atoms from the gas": 0.31}, "gap_eV": {"r²SCAN+rVV10": 1.7, "HSE06-D3(BJ)": 2.28}, "dipole_e_Å": -0.9, "other_bonds_since_the_reactants": "Ru145–C148, Ru145–C149, Ru145–C150 and Ru145–C151 parted"}, {"state": "the path's end", "is": "a minimum", "energy_eV": 1.97, "lengths_Å": {"H134–C146": 1.1, "Ru145–N133": 2.06, "N133–H134": 4.39, "Ru145–C146": 3.24}, "bonded_neighbours_Å": {"N133": "H135 1.02, Al93 1.86, Ru145 2.06", "H134": "C146 1.10", "Ru145": "N133 2.06, N119 2.37, C161 2.07, C162 2.10, C160 2.16, C163 2.17, C147 2.19", "C146": "H134 1.10, H152 1.11, C151 1.50, C147 1.54"}, "bader_charges_e": {"N133": -1.55, "H134": -0.01, "Ru145": 0.92, "C146": 0.04, "sum over the atoms from the gas": 0.37}, "gap_eV": {"r²SCAN+rVV10": 1.4, "HSE06-D3(BJ)": 1.73}, "dipole_e_Å": -1.25, "other_bonds_since_the_reactants": "N119–Ru145 formed, and Ru145–C148, Ru145–C149, Ru145–C150 and Ru145–C151 parted"}], "notes_on_the_results": {"doubts": ["Intermediate 1 lies 1.43 eV above the path's start. No path up to it was converged, so a higher saddle may lie there."]}}], "rates": {"about": "Rates are by transition-state theory, from each named method's energies on r²SCAN+rVV10's structures, with a value for each temperature. The spread is the range of the methods' logarithms. rev-vdW-DF2 and optB88-vdW are close kin, so their agreement shows little. Gases are ideal, with their translation, rigid rotation, symmetry number and spin. Calculated vibrations are r²SCAN+rVV10's harmonic ones, of the whole molecule and of the surface's light atoms that it engages. A small imaginary one counts as real, and any under 50 cm⁻¹ is raised to that. Estimated vibrations come from a rule of ours, which turns a gas's rigid motions into soft vibrations and is fitted to calculated ones, so their prefactors are only typical ones. On 919 calculated states, most of them outside that fit, it misses the free energy's thermal part by 12% on average (about 13-fold in a rate at 280 °C), and by far more with bulky ligands, so it's shifted to match a like calculated state where there is one. Every site is taken to cover 0.2 nm², to match the calculated one, to ignore its neighbours and to trap each molecule that strikes it while it's empty. Desorption follows from that by detailed balance. “At once” marks a constant over kT/h, about 10¹³ s⁻¹, where this theory fails and no spread is given. A reaction's rate is how fast an unreacted site is converted for good, if that were its only reaction. A product can fall back until its by-product leaves, or until a further step uses it up, which is assumed to take a second. Only the time that a site spends unreacted is counted, so a rate can exceed that step's. The rate includes the wait for a molecule, so it can't exceed the collisions, and methods that all reach that limit may still differ on the barrier. Tunnelling, other conformers and a weakly bound molecule's free gliding are left out, so the spread isn't the whole error. These are single steps on an ideal face, and not rates of growth.", "celsius": [150, 250, 350, 450], "gas_pressure_Pa": 10, "log10_collisions_with_a_site_per_second": [4.2, 4.2, 4.1, 4.1], "the_whole_molecule": {"vibrations": "calculated", "entropy_of_adsorption_J_per_mol_K_at_250_C_and_1_bar": -178, "desorption": {"log10_prefactor_per_second_at_250_C": 17.3, "arrhenius_activation_energy_eV_at_250_C": {"r²SCAN+rVV10": 0.52, "optB88-vdW": 0.64, "HSE06-D3(BJ)": 0.56, "ωB97M-V": 0.63}, "log10_rate_constant_per_second": {"r²SCAN+rVV10": [11.1, 12.3, 13.1, "at once"], "rev-vdW-DF2": [12.2, "at once", "at once", "at once"], "optB88-vdW": [9.6, 11.1, 12.1, 12.8], "HSE06-D3(BJ)": [10.6, 11.9, 12.7, "at once"], "ωB97M-V": [9.7, 11.2, 12.1, 12.8], "spread": [2.6, null, null, null]}}, "log10_share_of_sites_taken_if_it_did_not_react": {"r²SCAN+rVV10": [-6.9, -8.1, -9.0, -9.5], "rev-vdW-DF2": [-8.0, -9.0, -9.7, -10.2], "optB88-vdW": [-5.4, -7.0, -8.0, -8.7], "HSE06-D3(BJ)": [-6.4, -7.7, -8.6, -9.2], "ωB97M-V": [-5.5, -7.0, -8.0, -8.7], "spread": [2.6, 2.0, 1.7, 1.5]}}, "reactions": [{"equation": "Ru(C₆H₆)(chd) → Ru(C₆H₆)* + chd", "vibrations": "calculated", "over_its_transition_state_from_the_bound_molecule": {"log10_prefactor_per_second_at_250_C": 14.5, "arrhenius_activation_energy_eV_at_250_C": {"r²SCAN+rVV10": 2.61, "rev-vdW-DF2": 2.79, "optB88-vdW": 2.59, "HSE06-D3(BJ)": 2.58}, "log10_rate_constant_per_second": {"r²SCAN+rVV10": [-16.6, -10.7, -6.6, -3.7], "rev-vdW-DF2": [-18.7, -12.4, -8.0, -4.9], "optB88-vdW": [-16.3, -10.4, -6.4, -3.5], "HSE06-D3(BJ)": [-16.2, -10.3, -6.4, -3.5], "spread": [2.5, 2.1, 1.6, 1.4]}}, "log10_reverse_rate_constant_per_second": {"r²SCAN+rVV10": [7.4, 8.3, 9.0, 9.4], "rev-vdW-DF2": [7.7, 8.6, 9.2, 9.6], "optB88-vdW": [7.3, 8.2, 8.9, 9.4], "HSE06-D3(BJ)": [6.6, 7.7, 8.4, 9.0], "spread": [1.1, 0.9, 0.8, 0.6]}, "desorption_of_its_by_product": {"log10_prefactor_per_second_at_250_C": 16.3, "arrhenius_activation_energy_eV_at_250_C": {"r²SCAN+rVV10": 0.56, "rev-vdW-DF2": 0.48, "optB88-vdW": 0.69, "HSE06-D3(BJ)": 0.59}, "log10_rate_constant_per_second": {"r²SCAN+rVV10": [9.6, 10.9, 11.8, 12.4], "rev-vdW-DF2": [10.6, 11.7, 12.4, 12.9], "optB88-vdW": [8.1, 9.7, 10.7, 11.4], "HSE06-D3(BJ)": [9.3, 10.7, 11.6, 12.2], "spread": [2.5, 2.0, 1.7, 1.5]}}, "log10_chance_that_a_colliding_molecule_reacts_before_it_leaves": {"r²SCAN+rVV10": [-27.7, -23.0, -19.7, -17.3], "rev-vdW-DF2": [-30.9, -25.5, -21.9, -19.2], "optB88-vdW": [-26.0, -21.6, -18.5, -16.3], "HSE06-D3(BJ)": [-26.8, -22.2, -19.1, -16.8], "spread": [4.9, 3.9, 3.4, 2.9]}, "log10_rate_per_site_per_second_if_it_were_the_only_reaction": {"r²SCAN+rVV10": [-23.5, -18.8, -15.6, -13.2], "rev-vdW-DF2": [-26.7, -21.4, -17.7, -15.1], "optB88-vdW": [-21.8, -17.4, -14.4, -12.2], "HSE06-D3(BJ)": [-22.6, -18.1, -15.0, -12.7], "spread": [4.9, 4.0, 3.3, 2.9]}}, {"equation": "N–H* + Ru(C₆H₆)(chd) → N–Ru(C₆H₆)(chd·H)*", "note": "By r²SCAN+rVV10 at 150 °C its product mostly falls back, so its rate rests on the assumed further step, and would be higher if that is quicker.", "vibrations": "calculated", "over_its_transition_state_from_the_bound_molecule": {"log10_prefactor_per_second_at_250_C": 11.7, "log10_rate_constant_per_second": {"r²SCAN+rVV10": [-15.2, -10.0, -6.5, -4.0], "rev-vdW-DF2": [-15.8, -10.5, -7.0, -4.4], "optB88-vdW": [-14.6, -9.6, -6.1, -3.7], "HSE06-D3(BJ)": [-16.3, -10.9, -7.3, -4.7], "ωB97M-V": [-18.9, -13.0, -9.1, -6.2], "spread": [4.3, 3.4, 3.0, 2.5]}}, "log10_rate_per_site_per_second_if_it_were_the_only_reaction": {"r²SCAN+rVV10": [-24.2, -22.4, -21.3, -20.4], "rev-vdW-DF2": [-26.8, -24.6, -23.1, -22.0], "optB88-vdW": [-21.9, -20.6, -19.7, -19.1], "HSE06-D3(BJ)": [-24.7, -22.9, -21.6, -20.7], "ωB97M-V": [-24.8, -22.7, -21.5, -20.6], "spread": [4.9, 4.0, 3.4, 2.9]}}, {"equation": "N–H* + Ru(C₆H₆)(chd) → N–Ru(chd)(C₆H₆·H)*", "note": "By r²SCAN+rVV10 at 150 °C its product mostly falls back, so its rate rests on the assumed further step, and would be higher if that is quicker.", "vibrations": "calculated and estimated", "over_its_transition_state_from_the_bound_molecule": {"log10_prefactor_per_second_at_250_C": 11.7, "log10_rate_constant_per_second": {"r²SCAN+rVV10": [-28.3, -20.7, -15.5, -11.7], "rev-vdW-DF2": [-27.7, -20.2, -15.0, -11.3], "optB88-vdW": [-27.0, -19.6, -14.6, -11.0], "HSE06-D3(BJ)": [-29.5, -21.6, -16.3, -12.4], "ωB97M-V": [-32.9, -24.4, -18.6, -14.4], "spread": [5.9, 4.8, 4.0, 3.4]}}, "log10_rate_per_site_per_second_if_it_were_the_only_reaction": {"r²SCAN+rVV10": [-40.1, -35.3, -32.1, -29.7], "rev-vdW-DF2": [-40.9, -36.0, -32.6, -30.2], "optB88-vdW": [-36.8, -32.7, -29.9, -27.8], "HSE06-D3(BJ)": [-41.2, -36.2, -32.8, -30.3], "ωB97M-V": [-42.8, -37.5, -33.9, -31.3], "spread": [6.0, 4.8, 4.0, 3.5]}}]}, "notes_on_the_results": {"doubts": ["The slab is undoped, so the field of the crystal's spontaneous polarisation isn't screened by carriers. Its lowest empty level lies at its back, which narrows its gap and can take an adsorbate's electron."]}, "run_times": ["placing of the adsorbate's starts, by geometry alone: 10 s on 4 vCPUs (Intel Xeon).", "relaxations with a learned potential, and not DFT, 2 runs (171 atoms): 3 to 52 s each on one shared H100.", "anneals by molecular dynamics, and relaxations with a learned potential, and not DFT, 5 runs (157 to 171 atoms): 41 to 86 s each on one shared H100.", "search for poses with the learned potential PET-MAD-S 1.6.0 and D3 (171 atoms): 2,300 s on 16 vCPUs (Intel Xeon).", "r²SCAN+rVV10 relaxation, with the learned potential PET-MAD choosing the steps, 20 runs (144 to 171 atoms): 23 to 589 s each on 16 vCPUs (AMD EPYC, Intel Xeon).", "r²SCAN+rVV10 single point, with a search for lower electronic states, 46 runs (144 to 171 atoms): 43 to 1,136 s each on 16 vCPUs (AMD EPYC, Intel Xeon).", "r²SCAN+rVV10 relaxation of a molecule in the DFT code, with the learned potential PET-MAD choosing the steps (27 atoms): 37 s on 16 vCPUs (AMD EPYC).", "r²SCAN+rVV10 single point of a molecule in the DFT code, with a search for lower electronic states (27 atoms): 48 s on 16 vCPUs (AMD EPYC).", "search for the step's paths with the learned potential PET-MAD and D3(BJ), 3 runs (171 atoms): 6,042 to 9,571 s each on 32 vCPUs (AMD EPYC).", "first guesses at the step's saddles with the learned potential PET-MAD and D3(BJ), 3 runs (171 atoms): 597 to 702 s each on 16 vCPUs (Intel Xeon).", "searches for saddles and their ends with a learned potential, and not DFT, 9 runs (171 atoms): 26 to 935 s each on one shared H100.", "turning groups about their bonds, with no energies, 3 runs: 4 s each on 4 vCPUs (Intel Xeon).", "checks of the proposed structures with the learned potential PET-MAD and D3(BJ), 3 runs (171 atoms): 426 to 612 s each on 8 vCPUs (AMD EPYC, Intel Xeon).", "r²SCAN+rVV10 search for saddles and their ends in the DFT code, with the learned potential PET-MAD choosing the steps, 5 runs (171 atoms): 677 to 9,593 s each on 32 vCPUs (AMD EPYC, Intel Xeon).", "r²SCAN+rVV10 relaxation of a molecule in the DFT code, with the learned potential PET-MAD choosing the steps, 2 runs (14 atoms): 29 to 49 s each on 8 vCPUs (AMD EPYC, Intel Xeon).", "r²SCAN+rVV10 single point of a molecule in the DFT code, with a search for lower electronic states, 2 runs (14 atoms): 42 to 84 s each on 8 vCPUs (AMD EPYC, Intel Xeon).", "rev-vdW-DF2 single point, with a search for lower electronic states, 4 runs (144 to 171 atoms): 28 to 445 s each on 16 vCPUs (AMD EPYC, Intel Xeon).", "optB88-vdW single point, with a search for lower electronic states, 4 runs (144 to 171 atoms): 27 to 268 s each on 16 vCPUs (AMD EPYC, Intel Xeon).", "HSE06-D3(BJ) single point, with a search for lower electronic states, 3 runs (157 to 171 atoms): 448 to 510 s each on 16 vCPUs (Intel Xeon).", "rev-vdW-DF2 single point of a molecule in the DFT code, with a search for lower electronic states (27 atoms): 34 s on 16 vCPUs (AMD EPYC).", "optB88-vdW single point of a molecule in the DFT code, with a search for lower electronic states (27 atoms): 21 s on 16 vCPUs (AMD EPYC).", "HSE06-D3(BJ) single point of a molecule in the DFT code, with a search for lower electronic states (27 atoms): 9 s on one H200.", "rev-vdW-DF2 single point of a molecule in the DFT code, with a search for lower electronic states, 2 runs (14 atoms): 23 to 39 s each on 8 vCPUs (AMD EPYC, Intel Xeon).", "optB88-vdW single point of a molecule in the DFT code, with a search for lower electronic states, 2 runs (14 atoms): 22 to 40 s each on 8 vCPUs (AMD EPYC, Intel Xeon).", "HSE06-D3(BJ) single point of a molecule in the DFT code, with a search for lower electronic states, 2 runs (14 atoms): 27 to 53 s each on 8 vCPUs (AMD EPYC, Intel Xeon).", "HSE06-D3(BJ) single point, with a search for lower electronic states (144 atoms): 23 s on one H200.", "rev-vdW-DF2 single points on 4 structures in the DFT code, with a search for lower electronic states, 3 runs (171 atoms): 238 to 398 s each on 16 vCPUs (AMD EPYC, Intel Xeon).", "optB88-vdW single points on 4 structures in the DFT code, with a search for lower electronic states, 3 runs (171 atoms): 162 to 369 s each on 16 vCPUs (AMD EPYC, Intel Xeon).", "HSE06-D3(BJ) single points on 4 structures in the DFT code, with a search for lower electronic states, 3 runs (171 atoms): 1,322 to 1,770 s each on 16 vCPUs (AMD EPYC, Intel Xeon).", "r²SCAN+rVV10 search for saddles and their ends in the DFT code, with the learned potential PET-MAD choosing the steps, 3 runs (171 atoms): 788 to 2,695 s each on 16 vCPUs (AMD EPYC, Intel Xeon).", "ωB97M-V single point, with a search for lower electronic states, 2 runs (171 atoms): 716 to 769 s each on 16 vCPUs (AMD EPYC).", "ωB97M-V single point of a molecule in the DFT code, with a search for lower electronic states (27 atoms): 18 s on one H200.", "ωB97M-V single point, with a search for lower electronic states (144 atoms): 23 s on one H200.", "ωB97M-V single points on 4 structures in the DFT code, with a search for lower electronic states, 2 runs (171 atoms): 3,808 to 4,450 s each on 16 vCPUs (AMD EPYC).", "rev-vdW-DF2 single points on 5 structures in the DFT code, with a search for lower electronic states (171 atoms): 1,242 s on 16 vCPUs (Intel Xeon).", "optB88-vdW single points on 5 structures in the DFT code, with a search for lower electronic states (171 atoms): 435 s on 16 vCPUs (AMD EPYC).", "HSE06-D3(BJ) single points on 5 structures in the DFT code, with a search for lower electronic states (171 atoms): 3,392 s on 16 vCPUs (Intel Xeon).", "r²SCAN+rVV10 force constants by finite differences in the DFT code, 30 runs (27 to 171 atoms): 180 to 2,299 s each on 16 vCPUs (AMD EPYC, Intel Xeon).", "r²SCAN+rVV10 force constants by finite differences in the DFT code (14 atoms): 739 s on 8 vCPUs (Intel Xeon)."]}